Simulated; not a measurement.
{"title": "Selective deposition: MoCl₅ [molybdenum pentachloride] on a layer of the inhibitor aniline on bare WC(0001), ending in W", "layer": {"each_molecule_binds_by": "aniline → C₆H₆N* + ½ H₂", "molecules_in_the_full_cell": 3, "molecules_per_nm2": 3.4, "note": "The layer is taken as given here, whether or not it would form and last at a process's temperature."}, "notation": "A star marks what is bound to the surface, and an inhibitor's group is written as its formula in square brackets.", "series": [{"series": "Selective deposition: MoCl₅ [molybdenum pentachloride] on a layer of aniline on each surface", "what_changes": "the surface"}, {"series": "Selective deposition: each precursor on a layer of aniline on bare WC(0001), ending in W", "what_changes": "the precursor"}, {"series": "Selective deposition: MoCl₅ [molybdenum pentachloride] on a layer of each inhibitor on bare WC(0001), ending in W", "what_changes": "the inhibitor"}], "method": {"slab": "The slab was cut from the bulk crystal, with 7 atomic layers, and W outermost on both sides. The lowest 3 are held at the bulk's places. Learned potentials proposed the layer's packing. For this record DFT relaxed all but the 36 held atoms of the slab's 123 (W₄₈C₅₄H₁₈N₃), in a periodic cell of 10.07 by 10.07 Å at 120° (0.88 nm²) that is 30 Å high. Those atoms and that height are the full layer's.", "dft": "Plane-wave PAW DFT, with a cutoff of 510 eV (around which the plane waves fade out), a 2×2 mesh of k-points shifted from Γ by 0.5 and 0.5 of a step, Gaussian smearing of 0.2 eV and a dipole correction. Each gas is one molecule in a box, at the same cutoff. Structures were converged on r²SCAN+rVV10's own forces, to 0.05 eV/Å, or at worst 0.1, unless a doubt says otherwise, by our optimiser, in which a learned potential only chooses the next point. Each energy is then a single point with a search for lower electronic states, magnetic ones included. The values in optB88-vdW and rev-vdW-DF2 are such single points on r²SCAN+rVV10's structures, and not those methods' own minima or saddles.", "search": "The structures were proposed by the potential PET-MAD (PET-MAD-S 1.6, learned from r²SCAN without spin), with D3(BJ) added. For binding, the whole precursor was dropped on the layer from up to 32 starts, and the lowest were briefly annealed with the layer. A reaction's own start counts as bound too, unless the potential's way in to it has a hump that would hinder it. A lower start behind such a hump is noted, or listed as a reaction if it binds by over 1.8 eV. Each search's energies count from the lowest, in DFT, of a few forms of the layer alone, among them any lower one that it had itself made. These reactions were searched, unless a note says otherwise: the sort that is fastest on the clean face and up to two others, at the roomiest places that the layer leaves, and the likeliest of a few sorts of attack on the inhibitor. For each, the precursor was lowered into the layer from up to 32 starts, held with its bonds half made, and annealed. The lowest structures were climbed to saddles, or scanned along those bonds. Where the top was low, the precursor was also drawn back out by stages, to look for a higher point on its way in. DFT then converged the best path's top and its products, but didn't follow the path between them. A saddle has a negative curvature in DFT along the reacting bonds, and may have soft unstable motions besides. Where none was reached, the top is a structure that springs held, without the springs' energy, which can lie above or below the true saddle. Where the way in has a top too, the values are for the one whose free energy at 500 K is estimated to be higher, and each rate takes whichever is higher by its own method and temperature. A second learned potential also annealed some of the best structures, and its structure is used where DFT found that clearly lower. A lower pose or path, or another reaction altogether, may exist.", "warnings": "The optimiser's points go through the program's interface for dynamics, which can warn of a trajectory's energy whenever the search jumps to an unrelated structure. A real change of electronic state at a given structure shows against its single point, and is then listed as a doubt.", "states": "All of these are r²SCAN+rVV10's, unless a key names another method. An atom's number is its place in the cell, and a bonded neighbour is any atom within about 1.3 times the sum of the covalent radii, which at a saddle can be a mere contact. Energies count from the surface before the step, with any arriving gas far away. Atoms' moments are Hirshfeld's. The dipole is the whole cell's, and is positive where its positive end is on top. The room above a site is the mean distance to the inhibitors' nearest heavy atom from points 1.5, 3 and 4.5 Å above it, each counted up to 6 Å. Positions are those of the precursor and the atoms that hold it, with the vacuum along +z.", "rates": "Rates are by transition-state theory, from each named method's energies on r²SCAN+rVV10's structures, with a value for each temperature. The spread is the range of the methods' logarithms. rev-vdW-DF2 and optB88-vdW are close kin, so their agreement shows little. Gases are ideal, with their translation, rigid rotation, symmetry number and spin. Vibrations from the clean face are r²SCAN+rVV10's harmonic ones for the same sort of state without the inhibitor, so they leave out any entropy that crowding takes. Estimated vibrations come from a rule of ours, which turns a gas's rigid motions into soft vibrations and is fitted to calculated ones, so their prefactors are only typical ones. On 919 calculated states, most of them outside that fit, it misses the free energy's thermal part by 12% on average (about 13-fold in a rate at 280 °C), and by far more with bulky ligands, so it's shifted to match a like calculated state where there is one. Every site is taken to cover 0.2 nm², to match the calculated one, to ignore its neighbours and to trap each molecule that strikes it while it's empty. Desorption follows from that by detailed balance. “At once” marks a constant over kT/h, about 10¹³ s⁻¹, where this theory fails and no spread is given. A reaction's rate is how fast an unreacted site is converted for good, if that were its only reaction. A product can fall back until its by-product leaves, or until a further step uses it up, which is assumed to take a second. Only the time that a site spends unreacted is counted, so a rate can exceed that step's. The rate includes the wait for a molecule, so it can't exceed the collisions, and methods that all reach that limit may still differ on the barrier. Tunnelling, other conformers and a weakly bound molecule's free gliding are left out, so the spread isn't the whole error. These are single steps on an ideal face, and not rates of growth."}, "known_errors": ["This method's transition states missed our check against measurements: r²SCAN+rVV10 put 18 of 19, mostly of small molecules on silicon and metals, lower against the gas than experiments do, and was off by 0.38 eV on average (76% of their mean size, or 3.7 decades in a rate at 250 °C), and rev-vdW-DF2 by 0.30 eV (59%). A second check judged r²SCAN+rVV10's mean errors by pass marks that we fixed beforehand. Its measurements are mostly of small molecules, and its desorptions mostly of weakly bound ones, near 200 K. The 55 free-energy barriers to desorption from metals were 22% off, mostly too high, which passes, but is no better than guessing one value for all (rev-vdW-DF2 was 30% off, mostly too low, and misses). Without Au and Ag r²SCAN+rVV10's error is 32%, which would miss. The 31 on bare oxides and graphite were 18% off, which passes (rev-vdW-DF2 was 29% off, and misses). The 20 prefactors of desorption were 1.5 decades off, mostly too high, which only just passes, but is no better than guessing one value for all. The 16 free-energy barriers to a first reaction on metals were 26% off, mostly too low, which misses (rev-vdW-DF2 was 26% off, mostly too low, and misses). The 14 free-energy barriers to a layer's decomposition on metals were 51% off, mostly too high, which misses, and is no better than guessing one value for all (rev-vdW-DF2 was 50% off, and misses). The worst was four times too high, in a perfect layer that left its fragments no free site, and 3 more layers gave no value. The 10 chances that a precursor reacts at a collision were 4.2 decades off, too high in 8, which misses, and is no better than guessing one value for all (rev-vdW-DF2 was 4.0 decades off, too high in 8, and misses). About half of those references are our estimates from the dose that saturates a face, whereas the calculation is for its best site. The 12 chances that H₂ or CH₄ reacts at a collision with a metal were 1.6 decades off, too high in 12, which passes (rev-vdW-DF2 was 1.0 decades off, too high in 10, and passes). The 43 full layers' densities were 27% off, which misses. On metals the outcome was right for 42 of 43 molecules that react on heating, and 18 of 27 that leave whole, which misses. Another 5 of its slowest cases hadn't ended. No rate was checked for a precursor of Mo, Ru or Hf, on a native oxide, or for any precursor on a layer.", "The layer is one packing in a small periodic cell, on an ideal slab, and a missing molecule repeats in every cell. A real layer has a range of gaps, and boundaries and dirt, and can spread aside to make room. A co-reactant can also change it, as by hydrolysing a silane's remaining ligands. So these numbers don't say whether a real film grows. No barrier in a layer has been checked against a measurement.", "Forty cases on layers were searched again, from another seed and with twice the effort. In r²SCAN+rVV10, 76 bound states moved by 0.06 eV on average (5% of the binding), and three were lower by 0.2 to 0.9 eV. 126 reactions' tops moved by 0.15 eV (13% of their mean distance from the gas's level): 12 were lower by 0.2 to 1.3 eV, and 14 higher by 0.2 to 1.0. So the fastest rate at 250 °C moved over a hundredfold on 17 of 75 faces. Both searches share their potentials and their rules for sites, and can miss the same path.", "Outside the rates, energies are electronic ones, extrapolated to no smearing, with no zero-point, thermal or entropy terms and no spin–orbit coupling. They hold for this slab and coverage, and the slab's size wasn't varied for this case.", "These are calculated steps on ideal slabs, and no forecast of whether or where a film grows, even where the methods agree. A rule that we built on such steps called 22 of 50 published cases of selective deposition rightly (44%), where always saying “no selectivity” gets 25."], "on_the_layer_with_one_molecule_missing": {"the_layer_alone": {"room_above_the_roomiest_site_Å": 3.3, "work_function_eV": 3.09, "dipole_e_Å": 0.98}, "binding": {"value": {"quantity": "adsorption energy of the whole precursor, which is negative where it binds", "eV": {"r²SCAN+rVV10": -4.12, "optB88-vdW": -3.6, "rev-vdW-DF2": -3.47}, "agreement": "The slab's 3 methods with dispersion agree on the sign, and span 0.65 eV, or 16% of r²SCAN+rVV10's value."}, "held_by": "bonding of its Cl to the face's W and hydrogen bonding of its Cl to an inhibitor's H", "shortest_distances_Å": {"its Cl to the face's W": 2.5}, "height_of_its_Mo_above_the_undisturbed_layer's_highest_heavy_atom_Å": 0.5, "bader_charge_of_the_bound_molecule_e": -1.49}, "reactions": [{"sort": "scission of its Mo–Cl bond", "equation": "MoCl₅ → MoCl₄* + Cl*"}], "not_searched": ["No further reaction was searched, since in the learned potential the precursor reacts freely with the face itself."], "note_on_the_rates": "The bound precursor hardly leaves at these temperatures, so its metal is taken up however slowly it then reacts.", "rates": {"celsius": [250, 400, 550], "gas_pressure_Pa": 10, "log10_collisions_with_a_site_per_second": [4.1, 4.1, 4.0], "the_whole_molecule": {"vibrations": "estimated", "entropy_of_adsorption_J_per_mol_K_at_400_C_and_1_bar": -214, "desorption": {"log10_prefactor_per_second_at_400_C": 19.0, "arrhenius_activation_energy_eV_at_400_C": {"r²SCAN+rVV10": 3.97, "rev-vdW-DF2": 3.33, "optB88-vdW": 3.45}, "log10_rate_constant_per_second": {"r²SCAN+rVV10": [-19.3, -10.7, -5.3], "rev-vdW-DF2": [-13.1, -5.9, -1.4], "optB88-vdW": [-14.3, -6.8, -2.1], "spread": [6.2, 4.8, 3.9]}}, "log10_share_of_sites_taken_if_it_did_not_react": {"r²SCAN+rVV10": [0.0, 0.0, 0.0], "rev-vdW-DF2": [0.0, 0.0, 0.0], "optB88-vdW": [0.0, 0.0, 0.0], "spread": [0.0, 0.0, 0.0]}}, "reactions": [{"equation": "MoCl₅ → MoCl₄* + Cl*"}]}}, "run_times": ["annealing of the layer with the learned potential PET-MAD and D3(BJ), 2 runs (110 to 123 atoms): 216 to 370 s each on 16 vCPUs (AMD EPYC).", "search for the precursor's poses on the layer with the learned potential PET-MAD and D3(BJ), 2 runs (116 to 129 atoms): 533 to 609 s each on 16 vCPUs (AMD EPYC).", "search for the precursor's reaction in the layer with the learned potential PET-MAD and D3(BJ), 2 runs (116 to 129 atoms): 1,684 to 2,472 s each on 16 vCPUs (AMD EPYC).", "r²SCAN+rVV10 relaxation of a molecule in the DFT code, with the learned potential PET-MAD choosing the steps (6 atoms): 102 s on 8 vCPUs (AMD EPYC).", "r²SCAN+rVV10 single point of a molecule in the DFT code, with a search for lower electronic states (6 atoms): 49 s on 8 vCPUs (AMD EPYC).", "r²SCAN+rVV10 relaxation, with the learned potential PET-MAD choosing the steps, 9 runs (110 to 129 atoms): 34 to 1,178 s each on 16 vCPUs (AMD EPYC, Intel Xeon).", "anneals by molecular dynamics, and relaxations with a learned potential, and not DFT, 5 runs (116 to 129 atoms): 131 to 172 s each on one shared H100.", "r²SCAN+rVV10 single point, with a search for lower electronic states, 9 runs (110 to 129 atoms): 271 to 2,239 s each on 16 vCPUs (AMD EPYC, Intel Xeon).", "r²SCAN+rVV10 search for a saddle in the DFT code, with the learned potential PET-MAD choosing the steps, 2 runs (116 to 129 atoms): 2,682 to 3,030 s each on 16 vCPUs (AMD EPYC, Intel Xeon).", "r²SCAN+rVV10 held relaxation, with the learned potential PET-MAD choosing the steps, 2 runs (129 atoms): 369 to 1,050 s each on 16 vCPUs (AMD EPYC, Intel Xeon).", "rev-vdW-DF2 single point, with a search for lower electronic states, 9 runs (110 to 129 atoms): 168 to 623 s each on 16 vCPUs (AMD EPYC, Intel Xeon).", "optB88-vdW single point, with a search for lower electronic states, 9 runs (110 to 129 atoms): 159 to 1,087 s each on 16 vCPUs (AMD EPYC, Intel Xeon).", "rev-vdW-DF2 single point of a molecule in the DFT code, with a search for lower electronic states (6 atoms): 35 s on 8 vCPUs (AMD EPYC).", "optB88-vdW single point of a molecule in the DFT code, with a search for lower electronic states (6 atoms): 52 s on 8 vCPUs (AMD EPYC)."]}